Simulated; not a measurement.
{"formula": "GdFe3(BO3)4", "space_group": "R32", "property": "relaxed structure and ground state", "method": {"name": "vdW-DF-cx", "program": "VASP 6.6.1", "in_general": "The crystal is relaxed with density functional theory in VASP, a plane-wave PAW code, using vdW-DF-cx, a nonlocal van der Waals functional, with spin. DFT starts from a learned potential's guess (PET-MAD or PET-OMat) where that lies near the starting structure, and from the starting structure too where the guess goes far. A few collinear magnetic orders are tried wherever a moment survives, and the relaxation keeps the starting symmetry unless such an order lowers it. All this is at 0 K, for perfectly ordered crystals, without zero-point energy, spin–orbit coupling or a Hubbard U. VASP gives the energies, forces and stresses, and our own optimiser moves the atoms and the cell, with the stress corrected for the finite cutoff.", "caveats": ["This functional's exchange is a GGA's, which makes a magnetic insulator's gap far too narrow, or closes it. In our test rev-vdW-DF2 gave NiCl₂ 1.0 eV, where HSE06 gave 4.2."]}, "notes": ["This functional's exchange is a GGA's, which makes a magnetic insulator's gap far too narrow, or closes it. In our test rev-vdW-DF2 gave NiCl₂ 1.0 eV, where HSE06 gave 4.2."], "values": {"volume_Å3_per_atom": 10.02, "density_g_per_cm3": 4.64, "formation_energy_eV_per_atom": -2.17, "band_gap_eV": 1.01, "least_direct_gap_eV": 1.05, "magnetic_order": "antiferromagnetic", "net_spin_moment_μB_per_formula_unit": 0.0, "largest_atomic_spin_moment_μB": 6.81}, "structure": {"cell": {"a": 9.592, "c": 7.549}, "sites": [["Gd", "3a", 0, 0, 0], ["Fe", "9d", 0.5487, 0, 0], ["B", "3b", 0, 0, 0.5], ["B", "9e", 0.449, 0, 0.5], ["O", "9e", 0.5931, 0, 0.5], ["O", "9e", 0.8556, 0, 0.5], ["O", "18f", 0.0242, 0.2109, 0.1824]], "relaxed_in": "vdW-DF-cx", "starting_structure": "a measured one from the Crystallography Open Database", "before_relaxation": {"space_group": "R32", "cell": {"a": 9.52, "c": 7.544}, "sites": [["Gd", "3a", 0, 0, 0], ["Fe", "9d", 0.5499, 0, 0], ["B", "3b", 0, 0, 0.5], ["B", "9e", 0.4474, 0, 0.5], ["O", "9e", 0.5913, 0, 0.5], ["O", "9e", 0.8558, 0, 0.5], ["O", "18f", 0.0254, 0.2125, 0.1824]]}}, "measured": ["Measured at 297 K: a = 9.520 Å and c = 7.544 Å (Klimin et al., Acta Crystallographica B, 2005; COD 2100206). The relaxed volume is 1.6% larger. In the measured cell, the relaxed fractional coordinates put every atom within 0.02 Å of its measured place."], "notes_on_the_results": {"notes": ["Relaxed GdFe₃(BO₃)₄: space group R32, 20 atoms in the primitive cell, 10.02 Å³ per atom, 4.64 g/cm³", "Neighbours: Gd has 6 O at 2.36 Å [distorted GdO₆ trigonal prism; 6 more O at 3.17 Å]. Fe has 6 O (2 at 1.97, 2 at 2.02 and 2 at 2.04 Å) [FeO₆ octahedron, angles 77 to 102°]. B1 and B2 have 3 O at 1.38 to 1.39 Å. O1 and O2 have 1 B at 1.38 to 1.39 Å and 2 Fe at 2.02 to 2.04 Å. O3 has 1 B at 1.38 Å, 1 Fe at 1.97 Å (B–O–Fe 131°) and 1 Gd at 2.36 Å. The shortest Fe–Fe distance is 3.19 Å and Gd–Fe 3.77 Å.", "Formation energy: −2.170 eV per atom, from hcp Gd (space group P6_3/mmc, antiferromagnetic in vdW-DF-cx, unlike the real metal), ferromagnetic bcc Fe (space group Im-3m), α-rhombohedral B (space group R-3m) and O₂ molecules.", "Magnetism: antiferromagnetic, with no net moment. Fe spins are opposed in all of the Fe–Fe pairs at 3.19 Å and in all at 4.37 Å. Gd spins are opposed in all of the Gd–Gd pairs at 6.08 Å and in none at 7.48 Å. The spins form alternating (001) layers, 2.5 Å apart. The moments within atomic spheres, whose radii are about 0.4 of each atom's shortest bond and so grow with it, are Gd ±6.81, Fe ±3.76, O3 ±0.08 μB.", "This is the lowest state found from ten collinear starts. On the structure relaxed from parallel spins, rougher runs with fewer k-points give the states these energies in meV per Gd or Fe atom, by the share of pairs that are opposed: this order (all of Fe–Fe at 3.18 Å, all at 4.39 Å and all of Fe–Gd at 3.77 Å), −63; all of Fe–Fe at 3.18 Å, all at 4.39 Å and none of Fe–Gd at 3.77 Å, −61; all of Fe–Fe at 3.18 Å, 1/3 at 4.39 Å and 1/3 of Fe–Gd at 3.77 Å, −57; Fe opposed to Gd (none of Fe–Fe at 3.18 Å, none at 4.39 Å and all of Fe–Gd at 3.77 Å), −4.4; parallel, 0. With each relaxed and with the full k-points, this state lies 64 meV per Gd or Fe atom below parallel spins. The list leaves out further states, from −51 up.", "Band gap (vdW-DF-cx): 1.01 eV, indirect. The least direct gap is 1.05 eV. That is in the zone of the magnetic cell, which is twice as large as the crystal's primitive cell and folds its bands."]}, "run_times": {"this_calculation": ["VASP, vdW-DF-cx single point, 15 runs (spin-polarised): from 6.6 min (20 atoms, 54 k-points, light settings) to 79 min (40 atoms, 50 k-points) on 32 vCPUs, summing to 6.2 h.", "The learned potential PET-OMat, finite-difference Hessian to precondition DFT's relaxation, 2 runs: 8 s (40 atoms) and 11 s (20 atoms) on 4 vCPUs (AMD EPYC).", "VASP, vdW-DF-cx relaxation, 2 runs (spin-polarised, 4 steps): 21 min (20 atoms, 54 k-points) and 52 min (40 atoms, 3×3×3 k-mesh) on 32 vCPUs.", "VASP, vdW-DF-cx single point with band energies (40 atoms, 50 k-points, bands at 102 k-points, spin-polarised): 1.9 h on 32 vCPUs (AMD EPYC).", "Together these used 301 vCPU-hours."]}}